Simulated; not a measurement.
{"material": "YB₂ on ZnO(0001)", "family": "contacts to zinc oxide and gallium oxide", "design": {"semiconductor": "ZnO", "face": "(0001)", "contact": "YB2"}, "name": "YB₂ on ZnO(0001)", "semiconductor": "ZnO", "semiconductor_face": "(0001)", "contact": "YB2", "contact_structure": "relaxed from COD 1510853", "contact_space_group": "P6/mmm", "spin": "none, so any magnetic order is left out", "terminating_element": null, "segregated_element": null, "method": "Periodic cells of alternating semiconductor and contact, each with two interfaces and its own orientation of the contact, which takes the strain. The learned potential PET-MAD chose each cell's endings and arrangement. Our DFT code then relaxed all but the semiconductor's middle in r²SCAN (PAW, 480 eV). A barrier joins r²SCAN's Fermi level to the bulk's HSE06 band edges through the electrostatic potential in that middle, with spin–orbit coupling in the valence edge. It is the named face's, and the interface energy is the mean of that face's and the opposite one's. The interface energy is against the bulk semiconductor and the strained contact, whose strain energy is the learned potential's, at the chemical potentials given, which are in the middle of any range that is left free, and against the pure element for any added atoms. That with no reservoir has each cell at the potentials that favour it least, of those that the two crystals allow. A relaxation has settled once its forces are under 0.12 eV/Å and the next step promises under 0.03 eV, or once they are under 0.35 eV/Å and two steps have gained under 0.03 eV.", "check_against_measurements": {"summary": "This method failed its comparison with measurements on such contacts. Against published electron barriers of 28 contacts on ZnO and β-Ga₂O₃, it was 0.57 eV off (root mean square), and 0.28 eV too low on average. The difference between two contacts was 0.75 eV off, which is worse than the 0.25 eV of predicting none, as it makes barriers vary with the metal far more than measured ones do. Compounds and interface energies are unchecked. That comparison came before the search was made to favour stoichiometric faces, and a rerun of most of its cases was still worse than predicting none. The calculated gaps of ZnO and β-Ga₂O₃ are only 2.50 and 4.19 eV, against a measured 3.35 (as quoted in Allen's thesis, University of Canterbury, 2008) and 4.88 (as quoted by Mock et al., Physical Review B 96, 245205, 2017), so hole barriers are probably too low. So these values are this method's, and aren't known to be a real contact's.", "properties": {}}, "notes": ["on this polar face the barrier is rough, as the potential's slope in the semiconductor's middle is followed in a straight line to the face", "every interface is clean and at 0 K; the search lets the outer 3 to 4 Å of each crystal mix, which for a reactive metal can take up most or all of the contact, as that may be only 11 Å thick", "the search is short and can miss the lowest arrangement, and the barriers have no image lowering or band bending", "the k-mesh is shifted to leave out the zone's centre, so states at a band's very edge aren't sampled; a negative barrier means that the Fermi level lies in the band, and its size is rough", "VASP supplied the band edges' small steps from the k-mesh to the true extrema, and the spin–orbit shift", "in choosing the cells, any more or less O than a stoichiometric face has was priced at whichever end of the semiconductor's range of chemical potentials favours it least", "the search could add or remove outer atoms, so the element that meets the contact needn't be the one that usually ends this face"], "caution": "Some of these results are doubtful; see the notes after them.", "electron_barrier_eV": -0.91, "hole_barrier_eV": 3.41, "hse06_band_gap_eV": 2.5, "interface_energy_J_per_m2": -4.59, "interface_energy_with_no_reservoir_J_per_m2": -0.96, "values_are": "means over the cells", "cells_without_a_result": 0, "barrier_standard_error_eV": 0.27, "barrier_standard_error_is": "from the 0.27 eV by which such a contact's cells usually scatter", "chemical_potentials_against_the_elements_eV": {"Zn": -1.64, "O": -1.64, "Y": -0.96, "B": -0.48}, "cells": [{"contact_face": "(0001)", "contact_strains_percent": [-1.8, -1.8], "area_angstrom2": 27.3, "formula": "B18O31Y15Zn27", "electron_barrier_eV": -0.91, "hole_barrier_eV": 3.41, "interface_energy_J_per_m2": -4.59, "rough_electron_barrier_at_the_opposite_face_eV": 0.34, "depth_of_the_deepest_atom_whose_bonding_differs_from_the_bulks_angstrom": 5.3, "k_mesh": [6, 6, 1], "largest_force_eV_per_angstrom": 0.118, "relaxation_settled": true, "thickest_mixed_layer_angstrom": 1.6, "contact_atoms": 33, "contact_atoms_over_3.6_angstrom_from_the_semiconductors": 17, "structure_from_the_learned_potential": {"lattice_angstrom": [[0.0, 5.61, 0.0], [-4.858, -2.805, 0.0], [-1.531, -1.034, 42.549]], "species": ["B", "B", "B", "B", "B", "B", "Y", "Y", "Y", "O", "O", "O", "Y", "O", "Zn", "Zn", "Zn", "O", "O", "O", "Zn", "Zn", "Zn", "O", "O", "O", "Zn", "Zn", "Zn", "O", "O", "O", "Zn", "Zn", "Zn", "O", "O", "O", "Zn", "Zn", "Zn", "O", "O", "O", "Zn", "Zn", "Zn", "O", "O", "O", "Zn", "Zn", "Zn", "Zn", "Zn", "Zn", "O", "O", "O", "Zn", "Zn", "Zn", "O", "O", "O", "Y", "Y", "O", "O", "O", "Y", "Y", "Y", "B", "B", "B", "B", "B", "B", "Y", "Y", "Y", "B", "B", "B", "B", "B", "B", "Y", "Y", "Y"], "cartesian_positions_angstrom": [[-4.82, -0.973, -16.882], [-3.187, 1.829, -16.875], [-1.572, 4.624, -16.873], [-4.814, 2.762, -16.825], [-3.194, -0.04, -16.824], [-1.572, 2.762, -16.817], [-3.236, 3.724, -14.903], [-1.567, 0.85, -14.873], [-4.769, 0.915, -14.871], [-0.068, 1.896, -13.658], [-3.059, 1.905, -13.628], [-1.581, 4.484, -13.613], [-1.678, 2.832, -12.088], [-3.185, 3.312, -10.715], [-4.354, -0.881, -10.098], [-3.826, 1.569, -10.085], [-1.566, 0.05, -9.994], [-1.61, -0.872, -8.204], [-3.274, 1.828, -8.145], [-4.819, -0.967, -8.129], [-1.63, 2.825, -7.651], [-4.841, 2.796, -7.434], [-3.231, -0.011, -7.424], [-3.237, -0.002, -5.487], [0.0, -0.002, -5.494], [-1.622, 2.811, -5.632], [-0.032, 1.885, -4.907], [-1.617, 4.643, -4.9], [-3.21, 1.885, -4.905], [0.0, 1.87, -2.929], [-1.619, 4.675, -2.929], [-3.239, 1.87, -2.929], [-3.239, 0.0, -2.296], [0.0, 0.0, -2.296], [-1.619, 2.805, -2.296], [-3.239, 0.0, -0.316], [0.0, 0.0, -0.316], [-1.619, 2.805, -0.316], [0.0, 1.87, 0.316], [-1.619, 4.675, 0.316], [-3.239, 1.87, 0.316], [0.0, 1.87, 2.296], [-1.619, 4.675, 2.296], [-3.239, 1.87, 2.296], [-3.239, 0.0, 2.929], [0.0, 0.0, 2.929], [-1.619, 2.805, 2.929], [-3.241, -0.005, 4.937], [-0.014, -0.007, 4.95], [-1.622, 2.829, 4.966], [-0.008, 1.866, 5.418], [-1.629, 4.691, 5.828], [-3.24, 1.868, 5.406], [-1.618, 2.91, 8.014], [-0.16, -0.138, 7.97], [-3.048, -0.15, 7.912], [-4.836, -0.993, 8.341], [-3.231, 1.818, 8.363], [-1.627, 4.616, 9.023], [-4.607, -0.691, 10.456], [-1.019, 4.239, 10.799], [-3.413, 1.486, 10.451], [-4.736, -2.304, 11.572], [-2.056, 2.356, 11.576], [-2.556, -0.466, 11.725], [-1.488, 0.821, 13.013], [-3.133, 3.582, 13.027], [-4.729, -1.202, 14.542], [-1.595, -1.017, 14.55], [-2.998, 1.787, 14.543], [-1.466, 2.68, 15.998], [-3.132, -0.129, 15.992], [-4.732, 2.633, 15.997], [-3.107, 3.596, 17.846], [-1.488, 0.79, 17.846], [-4.726, 0.79, 17.862], [-4.728, -1.083, 17.907], [-3.104, 1.729, 17.908], [-1.494, 4.534, 17.91], [-1.489, 2.662, 19.848], [-3.109, -0.142, 19.848], [-4.727, 2.662, 19.848], [-4.726, -1.077, 21.805], [-1.487, 4.533, 21.805], [-3.106, 1.728, 21.806], [-1.486, 0.792, 21.791], [-3.105, 3.597, 21.791], [-4.724, 0.792, 21.791], [-1.487, 2.665, 23.757], [-3.107, -0.142, 23.757], [-4.726, 2.664, 23.757]]}, "structure_relaxed_in_r2scan": {"lattice_angstrom": [[0.0, 5.61, 0.0], [-4.858, -2.805, 0.0], [-1.552, -1.055, 42.57]], "species": ["B", "B", "B", "B", "B", "B", "Y", "Y", "Y", "O", "O", "O", "Y", "O", "Zn", "Zn", "Zn", "O", "O", "O", "Zn", "Zn", "Zn", "O", "O", "O", "Zn", "Zn", "Zn", "O", "O", "O", "Zn", "Zn", "Zn", "O", "O", "O", "Zn", "Zn", "Zn", "O", "O", "O", "Zn", "Zn", "Zn", "O", "O", "O", "Zn", "Zn", "Zn", "Zn", "Zn", "Zn", "O", "O", "O", "Zn", "Zn", "Zn", "O", "O", "O", "Y", "Y", "O", "O", "O", "Y", "Y", "Y", "B", "B", "B", "B", "B", "B", "Y", "Y", "Y", "B", "B", "B", "B", "B", "B", "Y", "Y", "Y"], "cartesian_positions_angstrom": [[-4.819, -0.967, -16.878], [-3.177, 1.836, -16.872], [-1.567, 4.624, -16.869], [-4.809, 2.766, -16.843], [-3.189, -0.037, -16.843], [-1.566, 2.765, -16.843], [-3.235, 3.728, -14.916], [-1.565, 0.841, -14.876], [-4.759, 0.922, -14.88], [-0.074, 1.903, -13.686], [-3.05, 1.914, -13.654], [-1.576, 4.478, -13.64], [-1.663, 2.832, -12.117], [-3.109, 3.291, -10.667], [-4.369, -0.945, -10.09], [-3.759, 1.53, -10.08], [-1.557, -0.015, -9.982], [-1.627, -0.865, -8.172], [-3.285, 1.836, -8.119], [-4.834, -0.962, -8.114], [-1.638, 2.826, -7.671], [-4.854, 2.802, -7.438], [-3.253, -0.004, -7.424], [-3.242, -0.001, -5.477], [-0.004, 0.0, -5.486], [-1.626, 2.812, -5.627], [-0.036, 1.887, -4.909], [-1.621, 4.645, -4.903], [-3.214, 1.888, -4.908], [0.0, 1.87, -2.929], [-1.619, 4.675, -2.929], [-3.239, 1.87, -2.929], [-3.239, 0.0, -2.296], [0.0, 0.0, -2.296], [-1.619, 2.805, -2.296], [-3.239, 0.0, -0.316], [0.0, 0.0, -0.316], [-1.619, 2.805, -0.316], [0.0, 1.87, 0.316], [-1.619, 4.675, 0.316], [-3.239, 1.87, 0.316], [0.0, 1.87, 2.296], [-1.619, 4.675, 2.296], [-3.239, 1.87, 2.296], [-3.239, 0.0, 2.929], [0.0, 0.0, 2.929], [-1.619, 2.805, 2.929], [-3.211, 0.071, 4.892], [0.004, 0.078, 4.888], [-1.614, 2.889, 4.981], [0.029, 1.945, 5.45], [-1.594, 4.795, 5.792], [-3.251, 1.937, 5.463], [-1.542, 2.6, 8.374], [-0.102, -0.271, 7.99], [-3.068, -0.242, 7.967], [-4.74, -1.177, 8.605], [-3.22, 1.682, 8.593], [-1.62, 4.436, 8.964], [-4.482, -0.711, 10.628], [-1.134, 4.08, 10.838], [-3.582, 1.58, 10.624], [-4.734, -2.352, 11.653], [-2.103, 2.323, 11.651], [-2.583, -0.53, 11.727], [-1.514, 0.772, 13.048], [-3.149, 3.555, 13.144], [-4.76, -1.238, 14.577], [-1.625, -1.032, 14.584], [-3.008, 1.758, 14.582], [-1.475, 2.652, 16.052], [-3.148, -0.148, 16.054], [-4.748, 2.608, 16.057], [-3.122, 3.575, 17.905], [-1.503, 0.771, 17.907], [-4.742, 0.771, 17.914], [-4.743, -1.108, 17.942], [-3.114, 1.712, 17.942], [-1.512, 4.516, 17.943], [-1.5, 2.644, 19.889], [-3.122, -0.162, 19.89], [-4.74, 2.642, 19.888], [-4.741, -1.095, 21.831], [-1.502, 4.516, 21.832], [-3.121, 1.711, 21.832], [-1.501, 0.775, 21.819], [-3.12, 3.579, 21.819], [-4.739, 0.775, 21.818], [-1.498, 2.648, 23.774], [-3.121, -0.163, 23.774], [-4.742, 2.647, 23.777]]}}], "notes_on_the_results": {"notes": ["in cell 1 one or more of the contact's atoms have at least four O neighbours, as in their oxide, which the mixed layer's thickness can miss; the barrier is that of this reacted interface", "in cell 1 the two interfaces together hold much more O than the semiconductor's formula gives, as the search could add and remove atoms; a real contact with less O to draw on could have another barrier", "at electron barriers under 0.37 eV the Fermi level is inside r²SCAN's own conduction band, whose electrons may hold the barrier up", "in its cell the two crystals have mixed, so the interface isn't abrupt: the barrier there is that of the mixed layer found, and not of the contact's own crystal and face, and the interface energy includes the heat of that reaction, as far as this thin cell and short search let it go", "the search could add or remove atoms at the chemical potentials given, as if from a reservoir, and the interface energy includes what that gained; had the two crystals been their only source, with pure elements left over, the same cells would give −0.96 J/m², or less if those elements reacted in turn"]}, "run_times": ["structure search with the learned potential PET-MAD, 2 runs (91 to 191 atoms): 386 to 756 s each on 16 vCPUs (AMD EPYC, Intel Xeon).", "r²SCAN relaxation in our DFT code (91 atoms): 340 s on 16 vCPUs (AMD EPYC).", "r²SCAN single point in our DFT code (91 atoms): 466 s on 16 vCPUs (Intel Xeon)."]}